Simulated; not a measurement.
{"formula": "Y8NiAg2", "space_group": "C2/m", "property": "electric field gradients and quadrupole couplings", "method": {"name": "r²SCAN", "program": "our DFT code", "known_error": "In our tests on 74 crystals, none a known magnet or with a U, 83 quadrupole couplings lay typically 10% from the measured ones, but small ones can be far off, and in four salts with nearly degenerate d orbitals Fe's Mössbauer splittings were mostly 1.6 to 3 times too large."}, "notes": ["The gradients are for atoms at rest. Vzz is the tensor's principal value of largest size. A coupling is the size of eQVzz/h, for the isotope's tabulated quadrupole moment Q (Stone, IAEA, INDC(NDS)-0833, 2021). A site's number counts its element's sites in the structure's order.", "The gradient at Ni is less sure than the known error says. In our repeats of gradients over 0.3 × 10²¹ V/m² that passed our other checks, our DFT code's and VASP's sizes differed by over a quarter at 17 of 48 sites of Ni and 12 of 44 of Ir, against 4% of all others.", "The gradients are those of the magnetic state, whose order, uneven filling of the orbitals or slight distortion can give a site a gradient or an asymmetry that the structure's symmetry forbids. Where it makes a site's atoms differ, the largest is given. An NQR line leaves out the hyperfine field of that order, which would split it.", "The remaining notes are on the crystal's structure and ground state.", "r²SCAN can give a metal moments that are too large, or that the real one lacks, and can choose the wrong order."], "caution": "Some of these results are doubtful; see the notes after them.", "structure": {"cell": {"a": 17.567, "b": 5.224, "c": 6.8, "beta": 107.06}, "sites": [["Y", "4i", 0.0887, 0, 0.4349], ["Y", "4i", 0.1602, 0, 0.9705], ["Y", "4i", 0.2993, 0, 0.6857], ["Y", "4i", 0.4711, 0, 0.2098], ["Ni", "2a", 0, 0, 0], ["Ag", "4i", 0.3152, 0, 0.2771]], "relaxed_in": "r²SCAN", "starting_structure": "a calculated one from the Alexandria database"}, "values": {"sites": {"Y1": {"Vzz_1e21_V_per_m2": -3.63, "asymmetry": 0.1}, "Y2": {"Vzz_1e21_V_per_m2": -4.17, "asymmetry": 0.04}, "Y3": {"Vzz_1e21_V_per_m2": 1.36, "asymmetry": 0.87}, "Y4": {"Vzz_1e21_V_per_m2": 2.06, "asymmetry": 0.55}, "Ni": {"Vzz_1e21_V_per_m2": -2.97, "asymmetry": 0.76, "Vzz_axis": "along b", "isotope": "61Ni", "quadrupole_coupling_size_MHz": 11.6, "highest_NQR_line_MHz": 6.35}, "Ag": {"Vzz_1e21_V_per_m2": -9.69, "asymmetry": 0.54}}}, "ground_state": {"method": "r²SCAN", "program": "our DFT code", "energy_above_hull_meV_per_atom": 54, "magnetic_order": "antiferromagnetic"}, "notes_on_the_results": {"notes": ["By Löwdin's projections, Ni's d orbitals hold 8.81 electrons, and dxy + dx²−y² − (dxz + dyz)/2 − dz² is −0.03, with z along the axis of Vzz. These counts move charge from anions to cations, so they compare only between sites with like neighbours, and to about 0.03 electron. A positive imbalance makes Vzz more positive, but uneven p orbitals, which aren't counted, often outweigh it.", "At Y1, Y2, Y3, Y4 and Ag, a coarser mesh of k-points may change the gradient by up to a quarter, or by 0.04 × 10²¹ V/m² where it is small.", "Where the asymmetry is near 1, Vzz's sign and axis say little."]}, "run_times": {"this_property": ["Our DFT code, r²SCAN single point with electric field gradients, 2 runs (22 atoms, spin-polarised): 4.1 min (144 k-points) and 12 min (336 k-points) on 16 vCPUs (AMD EPYC).", "Our DFT code, r²SCAN single point, 2 runs (22 atoms, 160 k-points, spin-polarised): 4.5 to 8.5 min each on 16 vCPUs (AMD EPYC).", "Together these used 7.8 vCPU-hours."]}}